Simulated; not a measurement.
{"formula": "MnPt2Sn4", "space_group": "R-3m", "property": "magnetocrystalline anisotropy and orbital moments", "method": {"name": "r²SCAN with spin–orbit coupling, in the projected form, by second variation, summed by tetrahedra", "program": "dft", "known_error": "On 20 ferromagnetic metals in our tests, given their measured structures and orders, it had the measured easy direction for 16 and the anisotropy constant within a factor of two for 10, but another order can reverse its sign. r²SCAN has no unique form for spins that can tilt. On 60 random magnets with small cells, in the DFT code but with smearing, older PAW data and coarser k-meshes, the spin–orbit part in its multicollinear form, which we trust less, differed from the projected form's by a median of 21%, and had the other sign for 6. In the projected form, second variation came within 10% of self-consistent runs for 56 of the 58 of those that had both."}, "notes": ["The anisotropy is for 0 K, and includes the dipolar energy. We haven't tested the orbital moments against measurements.", "An element's sites are numbered as they come in the structure.", "The remaining notes are on the crystal's structure and ground state.", "r²SCAN puts grey tin, the reference for Sn, about 0.1 eV per atom too far below white tin, the metal (against the real difference in Mehl et al., arXiv:2010.07168). So a metal's formation energy can be about 0.1 eV too high for each Sn atom, as our fit to measured intermetallics also finds, with a wide scatter. That changes its energy above the hull only where elemental Sn is a competing phase.", "r²SCAN can give a metal moments that are too large, or that the real one lacks, and can choose the wrong order."], "caution": "Some of these results are doubtful; see the notes after them.", "values": {"anisotropy_constant_MJ_per_m3": -0.087, "anisotropy_energy_meV_per_magnetic_atom": -0.082, "easy_plane_at_right_angles_to": "c", "direction_is_clear_of_the_k_point_error": true, "orbital_moments_μB": {"spins along c": {"Mn": 0.014, "Pt": 0.01}, "spins along a": {"Mn": 0.036, "Pt": 0.014}}}, "structure": {"cell": {"a": 4.37, "c": 27.448}, "sites": [["Mn", "3a", 0, 0, 0], ["Pt", "6c", 0, 0, 0.0965], ["Sn", "6c", 0, 0, 0.2011], ["Sn", "6c", 0, 0, 0.3851]], "relaxed_in": "r²SCAN", "starting_structure": "a calculated one from the Alexandria database"}, "ground_state": {"method": "r²SCAN", "program": "dft", "energy_above_hull_meV_per_atom": 3, "magnetic_order": "antiferromagnetic"}, "notes_on_the_results": {"notes": ["In the calculated order, spins are parallel out to 8.74 Å, and opposed in all of the Mn–Mn pairs at 9.49 Å and in all at 10.45 Å. The real crystal's pattern can be another.", "Spin–orbit coupling is added to the collinear state by second variation. In r²SCAN the spin moments within atomic spheres are Mn ±3.98, Pt ±0.07, Sn2 ±0.06 μB.", "The spins lie in the plane at right angles to c. Along c they cost 0.082 meV per magnetic atom more, so K = −0.087 MJ/m³, to within about 0.003 from the k-points and how they are summed.", "In meV per magnetic atom, the energy along a less that along c is made of −0.003 from spin–orbit coupling in second variation with smearing, +0.002 from removing the smearing and −0.081 from the dipolar fields between the atoms (without a sample's shape). Half the change in each element's spin–orbit energy is Mn −0.334, Pt +0.351, Sn −0.131. That splits what two elements cause together equally between them, and would add up to the first part if second order were exact. Here the shares add up to −0.114, which is far from it, so they are at best a rough guide to which element causes the anisotropy.", "Orbital moments are means over a site's atoms, projected on orthogonalised (Löwdin) atomic orbitals, in second variation, and positive where parallel to the atom's spin.", "The elements' parts nearly cancel, so second variation may be far off a self-consistent result.", "The dipolar part is summed over the spin density of the run without spin–orbit coupling. It leaves out each atom's field on itself, taking an atom to be all the points that lie nearest to it. With touching spheres as the atoms, it would be −0.087 meV per magnetic atom, in place of −0.081.", "In its projected form, r²SCAN sees the spin density only along the direction that is being tested, so a tilt of the spins away from that direction has no exchange field.", "By the DFT code's own check, second variation's spin–orbit part may be off even in sign, through terms of higher order in the coupling or too coarse a k-mesh.", "The finest k-mesh has 4,563 points. The directions' energies are summed on it by tetrahedra, which have no smearing but converge more slowly with the k-mesh. The density, the spin and orbital moments and the elements' shares have a Gaussian smearing of 0.1 eV. The PAW data and the cutoff, of 627 eV, are the defaults of the DFT code."]}, "run_times": {"this_property": ["r²SCAN single point (14 atoms, 169 k-points, spin-polarised): 67 s on 4 vCPUs (Intel Xeon).", "NumPy and SciPy, dipolar sum over the spin density: 19 s on 4 vCPUs (Intel Xeon).", "r²SCAN single point with force-theorem magnetic anisotropy, continued from the converged state, 3 runs (14 atoms, 169 k-points, spin-polarised): from 1.7 min to 13 min (4,563-point k-mesh for the non-self-consistent bands) on 4 vCPUs (Intel Xeon), summing to 21 min.", "Together these used 89 vCPU-minutes."]}}